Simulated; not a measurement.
{"formula": "K2Pd2NpS4", "space_group": "C2/m", "property": "altermagnetism and spin splitting", "method": {"name": "r²SCAN", "program": "dft", "known_error": "Its classing of a given order agreed with a second analysis for all 137 antiferromagnets in our tests, so it is as sure as the calculated order and structure."}, "notes": ["These values belong to the calculated collinear order, which may well not be the real one, and another order would have others.", "The values leave out spin–orbit coupling.", "The remaining notes are on the crystal's structure and ground state.", "A partly filled 5f shell has several states in r²SCAN, and a calculation can end in one that is up to 0.1 eV per atom above the lowest, with another gap and another ranking of the magnetic orders. In our tests, r²SCAN's volumes for metals with moments on uranium, plutonium or americium ran from 6% too small to 15% too large.", "The moments on neptunium are the spins alone, without the orbital moment, which opposes the spin and is usually as large or larger. The real moments on neptunium, and their order, may be quite different, and in many such metals they vanish.", "DFT can miss strong correlation in the 5f bands of neptunium, so the real states at the Fermi level may be quite different.", "r²SCAN can give a metal moments that are too large, or that the real one lacks, and can choose the wrong order."], "values": {"is_altermagnet": false, "largest_spin_moment_within_a_sphere_μB": 3.02}, "structure": {"cell": {"a": 14.73, "b": 4.046, "c": 7.523, "beta": 109.64}, "sites": [["K", "4i", 0.1311, 0, 0.5682], ["Pd", "4i", 0.309, 0, 0.9844], ["Np", "2a", 0, 0, 0], ["S", "4i", 0.1948, 0, 0.1773], ["S", "4i", 0.4852, 0, 0.2336]], "relaxed_in": "r²SCAN", "starting_structure": "a calculated one from the Alexandria database"}, "ground_state": {"method": "r²SCAN", "program": "dft", "energy_above_hull_meV_per_atom": 70, "magnetic_order": "antiferromagnetic"}, "notes_on_the_results": {"notes": ["In the calculated order, spins are parallel out to 4.05 Å, and opposed in all of the Np–Np pairs at 7.52 Å and in all at 7.64 Å. The real crystal's pattern can be another.", "It isn't an altermagnet, since a translation takes one spin's atoms to the other's, which makes the two spins' bands the same at every k-point. None of the orders that were searched is one."]}}